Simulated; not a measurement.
{"formula": "AlTa4S8", "space_group": "F-43m", "property": "electric field gradients and quadrupole couplings", "method": {"name": "r²SCAN", "program": "dft", "known_error": "In our tests on 74 crystals, 83 quadrupole couplings of various elements lay typically 10% from the measured ones, and within 25% four times in five, though small ones can be far off."}, "notes": ["The gradients are for atoms at rest. Vzz is the tensor's principal value of largest size. A coupling is the size of eQVzz/h, for the isotope's tabulated quadrupole moment Q (Stone, IAEA, INDC(NDS)-0833, 2021). A site's number counts its element's sites in the structure's order.", "Spin–orbit coupling is left out, which can move the gradients at and beside Ta. In our tests it moved some heavy elements' by next to nothing, and Bi's in Bi₂Se₃ by over half."], "caution": "Some of these results are doubtful; see the notes after them.", "values": {"sites": {"Al": {"Vzz_1e21_V_per_m2": 0.0}, "Ta": {"Vzz_1e21_V_per_m2": 5.73, "asymmetry": 0.0, "isotope": "181Ta", "quadrupole_coupling_size_MHz": 439, "highest_NQR_line_MHz": 94.0}, "S1": {"Vzz_1e21_V_per_m2": 4.82, "asymmetry": 0.0, "Vzz_axis": "along ⟨111⟩ (towards a neighbouring Al)", "isotope": "33S", "quadrupole_coupling_size_MHz": 8.09, "highest_NQR_line_MHz": 4.04}, "S2": {"Vzz_1e21_V_per_m2": 0.02}}}, "structure": {"cell": {"a": 9.977}, "sites": [["Al", "4a", 0, 0, 0], ["Ta", "16e", 0.3952, 0.3952, 0.3952], ["S", "16e", 0.1323, 0.1323, 0.1323], ["S", "16e", 0.6326, 0.6326, 0.6326]], "relaxed_in": "r²SCAN", "starting_structure": "a guess, made by putting other elements into another crystal's structure, and relaxing or resizing it with learned potentials"}, "ground_state": {"method": "r²SCAN", "program": "dft", "energy_above_hull_meV_per_atom": 45, "magnetic_order": "none"}, "notes_on_the_results": {"notes": ["At S2, a coarser mesh of k-points changes the gradient by 23%.", "By Löwdin's projections, S1's p orbital along the axis of Vzz holds 1.49 electrons, and the two across it 1.62 each on average; S2's p orbital along the axis of Vzz holds 1.48 electrons, and the two across it 1.47 each on average. These counts move charge from anions to cations, so they compare only between sites with like neighbours, and to about 0.03 electron. In our tests an imbalance of under 0.2 electron followed the gradient poorly.", "At Ta, a coarser mesh of k-points may change the gradient by up to a quarter, or by 0.04 × 10²¹ V/m² where it is small.", "At S2 the asymmetry comes out as 0.00, with Vzz along ⟨111⟩, and 33S's coupling and highest NQR line as 0.04 and 0.02 MHz. Only Vzz is given as a value, and it shows only that the gradient is near zero, since in a metal so small a one may be mostly the k-mesh's noise.", "The remaining notes are on the crystal's structure and ground state.", "The crystal lies 45 meV per atom above another structure of this formula, one built by analogy with a form of MnTa₄S₈, in space group P6_3/mmc."]}, "run_times": {"this_property": ["r²SCAN single point with electric field gradients, 2 runs (13 atoms): 20 s (7×7×7 k-mesh) and 29 s (9×9×9 k-mesh) on 4 vCPUs (Intel Xeon).", "r²SCAN single point (13 atoms, 7×7×7 k-mesh): 16 s on 4 vCPUs (Intel Xeon).", "Together these used 4.3 vCPU-minutes."]}}